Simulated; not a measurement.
{"formula": "Y8GeSb4Se3", "space_group": "R-3m", "property": "optical response and colour of a metal", "method": {"name": "r²SCAN+rVV10", "program": "dft", "known_error": "In our tests on 21 metals, its reflectance near 633 nm missed the measured one by 4 percentage points in the median, but by 19 to 28 in copper, TiN and AuAl₂, and in an earlier test by 38 in VN."}, "notes": ["The spectrum is that of independent particles, without local fields or spin–orbit coupling. The free electrons' damping isn't calculated, but taken as 0.1 eV. The transitions between bands are smeared by 0.1 eV, and their lifetimes, which would smooth peaks and dips, are left out.", "A reflectance is a flat surface's at normal incidence, and the colour is that of its mirror reflection in daylight. They and ε are means over polarisations. The film is free-standing and has that mean ε, and the sunlight is AM1.5G. The sphere is far smaller than the wavelength, and a value for a range is a mean over photon energy.", "The lowest plasmon is taken as the first energy at which ε₁ rises through zero with an ε₂ under 2, or under 5 if that zero is sharp. The strongest peak of energy loss can lie far higher. Over 8 eV ε₁ often grazes zero, so the plasmon can be many eV wide, and another zero could have counted. Its energy hasn't been tested against measurement."], "values": {"unscreened_plasma_energy_of_free_electrons_eV": 3.48, "polarisation_of_plasmon_and_onset": "none, as they are those of the mean ε", "lowest_plasmon_eV": 15.54, "interband_onset_eV": null, "reflectance_percent": {"450 nm": 34, "550 nm": 34, "633 nm": 34, "650 nm": 34}, "permittivity_at_633_nm": {"ε1": 7.0, "ε2": 8.6}, "interband_ε2": {"0.5 eV": 5.3, "0.75 eV": 1.8, "1 eV": 4.1, "1.25 eV": 7.9, "1.5 eV": 7.3, "2 eV": 8.5, "3 eV": 9.2, "5 eV": 9.1}, "colour_CIELAB": {"L*": 65, "a*": 1, "b*": -1, "C*": 1}, "sunlight_absorbed_by_an_opaque_piece_percent": 63, "daylight_through_a_10_nm_film_percent": 44, "width_of_hyperbolic_range_eV": 0.0, "absorption_of_a_small_sphere_in_water_um2_per_um3": {"400 to 700 nm": 13, "700 to 1350 nm": 7.8}, "mean_interband_ε2_from_800_to_2500_nm": 5.0}, "structure": {"cell": {"a": 8.467, "c": 20.755}, "sites": [["Y", "6c", 0, 0, 0.2521], ["Y", "18h", 0.163, 0.837, 0.079], ["Ge", "3a", 0, 0, 0], ["Sb", "3b", 0, 0, 0.5], ["Sb", "9d", 0.5, 0, 0.5], ["Se", "9e", 0.5, 0, 0]], "relaxed_in": "r²SCAN+rVV10", "starting_structure": "a calculated one from the Alexandria database"}, "ground_state": {"method": "r²SCAN+rVV10", "program": "dft", "energy_above_hull_meV_per_atom": 23, "magnetic_order": "none"}, "notes_on_the_results": {"notes": ["The free electrons' plasma energy is 3.48 eV (3.5 across c and 3.4 along c). The mean ε₁ first rises through zero at 0.91 eV, but with an ε₂ of 4.8 that is too damped to count as a plasmon. With such a loss a zero counts only if its width is under a fifth of its energy, and this one's width is 0.26 eV, which depends on the assumed damping. The lowest zero that is sharp, or has little loss, is the plasmon at 15.54 eV.", "Up to 8 eV, the mean ε₂ of the transitions between bands has a local peak of 9.5 at 3.2 eV. It is already over 1 at 0.3 eV, the lowest energy that is looked at, so no onset is given. A clear window, in which it stays under 1 just above the plasmon, is looked for only where the plasmon lies under 5 eV.", "Between 0.5 and 5 eV, a small sphere of it in water absorbs with its most prominent peak at 0.83 eV, where its cross-section for each volume is 21 μm² per μm³ and ε is −3.3 + 4.0i for the polarisation that absorbs most. By 5 eV that cross-section has risen further, to 44. The sphere's plasmon needs ε₁ near −3.5 and a small ε₂.", "From 5.26 eV to 5.78 eV, ε₁ is negative for one polarisation and positive for another, and that is the widest of several such stretches. But to count as hyperbolic it has to be larger in size than ε₂ in both, and no such range is 0.05 eV wide. Within that stretch it comes nearest at 5.32 eV, where ε is 0.31 + 9.0i across c and −0.30 + 8.3i along c."]}, "run_times": {"this_property": ["r²SCAN+rVV10 single point with independent-particle optics (16 atoms, 5×5×5 k-mesh, 265 bands, k·p interpolation between the k-points): 52 s on 16 vCPUs (Intel Xeon)."]}}